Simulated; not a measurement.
{"formula": "SrPd2GeSb", "space_group": "P4/nmm", "property": "orbital make-up of the electronic states", "method": {"name": "r²SCAN, with Löwdin's projections of the states", "program": "our DFT code", "known_error": "In our tests on 61 crystals, our DFT code and VASP agreed within 0.05 eV on a centre and 1 point on a share nine times in ten, but another choice of orbitals often changes a share by 10 to 60% of itself, and typically moves a centre by 0.1 eV, or by 0.3 for an early metal's d and 0.7 for a metal's p."}, "notes": ["Our DFT code projects the states on free atoms' orbitals, made orthogonal by Löwdin's method, and our own script averages over energy, so counts and shares are approximate.", "A shell's centre is the mean energy of the middle 80% of its filled states, over all its element's atoms, and its marks are the means around their 10% and 90% points. Its count includes its share of the bonds, so a formally empty shell has one too.", "Energies are from the Fermi level, and states are counted down to −12 eV, or −17 for Ge 4s, Ge 4p, Sb 5s and Sb 5p. A shell may have gaps between its marks, so its centre is a mean and needn't be a level. Weight in a distant band can pull a mark far out, and the centre too.", "Densities of states are of both spins, and are converged to about 5%, except beside narrow peaks and in dips. Those at the Fermi level are averaged over about 0.1 eV, so beside a steep edge they take in its tail.", "The rest of the states lies in shells that aren't named, such as most elements' outer s, or in no orbital, as between the atoms. Most metals' empty p shells aren't projected on, so their neighbours' counts and shares take in part of that weight.", "The empty d shell of Sr is projected on for the shares, and not for the counts.", "The d shell of Sr is wide enough to take in part of the neighbours' states, so its weight at the Fermi level can be too high.", "These states are calculated without spin–orbit coupling, which would split Sb 5p."], "values": {"filled_shells": {"Pd 4d": {"electrons_per_atom": 9.4, "centre_eV": -3.39, "lower_mark_eV": -4.8, "upper_mark_eV": -1.7}, "Ge 4s": {"electrons_per_atom": 1.6, "centre_eV": -8.53, "lower_mark_eV": -10.3, "upper_mark_eV": -2.5}, "Ge 4p": {"electrons_per_atom": 3.0, "centre_eV": -2.89, "lower_mark_eV": -5.9, "upper_mark_eV": -0.5}, "Sb 5s": {"electrons_per_atom": 1.6, "centre_eV": -9.81, "lower_mark_eV": -10.5, "upper_mark_eV": -4.5}, "Sb 5p": {"electrons_per_atom": 3.8, "centre_eV": -3.21, "lower_mark_eV": -5.1, "upper_mark_eV": -0.5}}, "states_at_the_fermi_level_per_eV_per_atom": 0.49, "mean_states_per_eV_per_atom_in_ranges_from_the_fermi_level": {"−1.5 to 0 eV": 0.57, "−0.3 to 0 eV": 0.49, "0 to 0.3 eV": 0.45, "0 to 1.5 eV": 0.35}, "shares_at_the_fermi_level_percent": {"Pd 4d": 27, "Sb 5p": 26, "Ge 4p": 18, "Sr 4d": 17, "Ge 4s": 4, "Sb 5s": 1, "the rest": 6}, "states_at_the_fermi_level_per_eV_per_atom_of_its_element": {"Sr 4d": 0.42, "Pd 4d": 0.33, "Ge 4s": 0.098, "Ge 4p": 0.44, "Sb 5s": 0.029, "Sb 5p": 0.64}}, "structure": {"origin_choice": 2, "cell": {"a": 4.522, "c": 10.534}, "sites": [["Sr", "2c", 0.25, 0.25, 0.2593], ["Pd", "2a", 0.75, 0.25, 0], ["Pd", "2c", 0.25, 0.25, 0.6104], ["Ge", "2b", 0.75, 0.25, 0.5], ["Sb", "2c", 0.25, 0.25, 0.8634]], "relaxed_in": "r²SCAN", "starting_structure": "a calculated one from the Open Quantum Materials Database"}, "ground_state": {"method": "r²SCAN", "program": "our DFT code", "energy_above_hull_meV_per_atom": 2, "magnetic_order": "none"}, "notes_on_the_results": {"notes": ["Within 1.5 eV of the Fermi level the density of states, per eV and atom and averaged over about 0.1 eV, is highest (0.81) at −0.90 eV. It stays above half of that from −1.53 to +0.28 eV, which reaches beyond those 1.5 eV. Within 1.5 eV of the Fermi level it is lowest (0.26) at the upper end of that range."]}, "run_times": {"this_property": ["Our DFT code, r²SCAN single point with density of states, 2 runs (10 atoms, 256 k-points, 1,575-point k-mesh for the density of states): 21 to 22 s each on 16 vCPUs (AMD EPYC).", "Of these, the runs added for the analysis of the shells (methods run: r²SCAN) used 5.9 vCPU-minutes.", "Of these, the runs added for the analysis of the Fermi level (methods run: r²SCAN) used 5.6 vCPU-minutes.", "A calculation may also rest on runs that weren't added for it."]}}